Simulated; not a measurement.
{"formula": "LaBiZnFeO6", "space_group": "Pc", "property": "altermagnetism and spin splitting", "method": {"name": "r²SCAN+U (U = 2.5 eV on Fe)", "program": "dft", "known_error": "Its classing of a given order agreed with a second analysis for all 137 antiferromagnets in our tests, so it is as sure as the calculated order and structure."}, "notes": ["The values leave out spin–orbit coupling.", "The remaining notes are on the crystal's structure and ground state.", "In our tests on oxides, the gap in r²SCAN with a U missed measured ones by 0.5 eV on average, and was about as often too wide as too narrow.", "r²SCAN+U can choose the wrong magnetic order, or give one to a crystal that really has none."], "caution": "The crystal's structure or ground state is in some doubt; see the notes after the results.", "structure": {"cell": {"a": 5.479, "b": 6.44, "c": 9.355, "beta": 124.51}, "sites": [["La", "2a", 0, 0.1461, 0], ["Bi", "2a", 0.2295, 0.3253, 0.7398], ["Zn", "2a", 0.4805, 0.1237, 0.4861], ["Fe", "2a", 0.7516, 0.2919, 0.2599], ["O", "2a", 0.0616, 0.0859, 0.3028], ["O", "2a", 0.3661, 0.3896, 0.2014], ["O", "2a", 0.4685, 0.0941, 0.6906], ["O", "2a", 0.5598, 0.2174, 0.0094], ["O", "2a", 0.8198, 0.2111, 0.4888], ["O", "2a", 0.9405, 0.4496, 0.8128]], "relaxed_in": "r²SCAN+U (U = 2.5 eV on Fe)", "starting_structure": "a calculated one from the Alexandria database"}, "values": {"is_altermagnet": false, "largest_spin_moment_within_a_sphere_μB": 3.77, "best_other_order_less_best_altermagnet_meV_per_magnetic_atom": -75}, "ground_state": {"method": "r²SCAN+U", "program": "dft", "energy_above_hull_meV_per_atom": 136, "magnetic_order": "antiferromagnetic"}, "notes_on_the_results": {"notes": ["In the calculated order, spins are parallel out to 5.48 Å, and opposed in all of the Fe–Fe pairs at 6.00 Å and in all at 6.08 Å. The real crystal's pattern can be another.", "It isn't an altermagnet, since a translation takes one spin's atoms to the other's, which makes the two spins' bands the same at every k-point. Of the orders that were searched, the best altermagnet lies 75 meV per Fe higher. That compares the best order of each sort on the structure and k-points of the search's rougher runs, and so leaves out what each gains by relaxing.", "The remaining notes are on the crystal's structure and ground state.", "The ground state's band edges weren't searched for again with spin–orbit coupling, so its gap with that may be too wide."]}}